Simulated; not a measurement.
{"formula": "La3Fe2O10", "space_group": "C2/m", "property": "relaxed structure and formation energy", "method": {"name": "r²SCAN", "program": "dft", "known_error": "On oxides and halides in our tests, it missed measured formation enthalpies by 0.07 eV per atom and volumes by 1% on average. Its competing phases and elements may have used any of our builds. Put on one zero, their energies agreed within 0.13 meV per atom in nine of ten, but about one magnetic run in fifty ended in another state."}, "notes": ["A learned potential took the relaxation's first steps, and DFT finished it. No distortion of lower symmetry was looked for, except any that an order of spins or orbitals brings, so the crystal may be unstable against one.", "The hull is built from a list of measured and predicted phases of these elements, in the same method. Most of those were relaxed by a learned potential and then loosely by DFT, which in a few left the potential's cell as it was.", "In our tests the cohesive energies of 22 transition metals missed by 0.4 eV per atom on average, and a compound carries its elements' errors in proportion.", "A label such as La1 counts that element's sites, in the structure's order.", "Our list of phases has no other structure of this formula, so none was compared.", "Without a U, r²SCAN can turn an insulating oxide or halide with moments into a metal.", "r²SCAN can give a metal moments that are too large, or that the real one lacks, and can choose the wrong order."], "caution": "Some of these results are doubtful; see the notes after them.", "values": {"formation_energy_eV_per_atom": -2.471, "energy_above_hull_meV_per_atom": 41, "cohesive_energy_eV_per_atom": 5.77, "band_gap_eV": 0.0, "states_at_fermi_level_per_eV_per_atom": 0.23, "unenhanced_sommerfeld_coefficient_mJ_per_K2_per_mol_of_atoms": 0.55, "density_g_per_cm3": 5.97, "volume_Å3_per_atom": 12.77, "magnetic_order": "ferromagnetic", "kind_of_order_is_decided_in_this_method": true, "net_moment_μB_per_formula_unit": 7.0, "dimensions_of_bonding": 3, "is_polar": false, "nearest_neighbours_Å": {"Fe–O": 1.81, "La–O": 2.38}, "neighbours": {"La1 and La2": "8 O at 2.38 to 2.74 Å [more O from 3.07 Å]", "Fe": "6 O at 1.81 to 1.87 Å [FeO₆ octahedron, angles 84 to 97°]", "O1 and O4": "1 Fe at 1.81 to 1.83 Å and 3 La at 2.38 to 2.67 Å", "O2": "1 Fe at 1.82 Å and 2 La at 2.44 Å", "O3": "2 Fe at 1.87 Å (96° apart) and 1 La at 2.74 Å"}, "shortest_distances_of_other_pairs_Å": {"Fe–Fe": 2.78, "La–Fe": 3.28, "La–La": 3.85}, "lowest_mixture_of_other_formulas": [{"formula": "La4Fe3O12", "space_group": "P-1", "share_of_atoms": 0.844, "formation_energy_eV_per_atom": -2.724, "structure_is_from": "our own calculations"}, {"formula": "O2", "space_group": "C2/m", "share_of_atoms": 0.089, "formation_energy_eV_per_atom": -0.028, "structure_is_from": "the Materials Project"}, {"formula": "La2O2(O2)", "space_group": "C2/m", "share_of_atoms": 0.067, "formation_energy_eV_per_atom": -3.141, "structure_is_by_analogy": true}], "energy_above_that_mixture_meV_per_atom": 41}, "structure": {"cell": {"a": 7.692, "b": 7.735, "c": 7.1, "beta": 114.95}, "sites": [["La", "2a", 0, 0, 0], ["La", "4h", 0, 0.2506, 0.5], ["Fe", "4i", 0.3521, 0, 0.8017], ["O", "4i", 0.0953, 0, 0.721], ["O", "4i", 0.3217, 0, 0.5332], ["O", "4i", 0.3799, 0, 0.0765], ["O", "8j", 0.1492, 0.2639, 0.2216]], "relaxed_in": "r²SCAN", "before_relaxation": {"source": "a guess, made by putting other elements into another crystal's structure, and relaxing or resizing it with learned potentials", "space_group": "C2/m", "cell": {"a": 7.73, "b": 7.723, "c": 7.037, "beta": 114.8}, "sites": [["La", "2a", 0, 0, 0], ["La", "4h", 0, 0.2514, 0.5], ["Fe", "4i", 0.3542, 0, 0.8008], ["O", "4i", 0.0988, 0, 0.7235], ["O", "4i", 0.3235, 0, 0.5291], ["O", "4i", 0.3826, 0, 0.0779], ["O", "8j", 0.1489, 0.2622, 0.223]]}}, "notes_on_the_results": {"notes": ["The states at the Fermi level are averaged over about 0.1 eV. Its bands overlap so little that this average may be what gives it most of them, so they and the Sommerfeld coefficient are only rough.", "Through its 8 O, La1 shares edges with 4 La and 2 Fe, and corners with 4 La and 6 Fe. Through its 8 O, La2 shares edges with 6 La and 4 Fe, and corners with 2 La. Through its 6 O, Fe shares edges with 5 La and 1 Fe, and corners with 3 La.", "The formation energy is relative to double hcp La, ferromagnetic bcc Fe and O₂ molecules.", "The relaxed crystal is itself among the listed phases, one built by analogy with a form of La₃Os₂O₁₀.", "It has no gap, as the valence and conduction bands overlap, by at least 0.15 eV."]}, "run_times": {"relaxation_and_ground_state": ["The learned potential PET-OMat, first guess at the structure, which DFT may not use (15 atoms): 8 s on 4 vCPUs (Intel Xeon).", "r²SCAN single point, 5 runs (15 atoms): from 15 s (45 k-points, spin-polarised) to 2.4 min (96 k-points, spin-polarised, light settings) on 4 vCPUs (Intel Xeon), summing to 4.0 min.", "r²SCAN single point, 24 runs (spin-polarised): from 5 s (15 atoms, 128 k-points, light settings) to 4.4 min (60 atoms, 144 k-points) on 16 vCPUs, summing to 14 min.", "r²SCAN relaxation, 5 runs (spin-polarised): from 30 s (30 atoms, 120 k-points, 6 steps) to 2.1 min (60 atoms, 56 k-points, 6 steps) on 16 vCPUs, summing to 5.0 min.", "r²SCAN single point with band energies, 4 runs (15 atoms, 576 k-points, spin-polarised): from 44 s (bands at 57 k-points) to 1.8 min (bands at 72 k-points) on 16 vCPUs (Intel Xeon), summing to 4.4 min.", "Together these used 6.4 vCPU-hours."]}}